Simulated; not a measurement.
{"formula": "La2YPt", "space_group": "Pnma", "property": "relaxed structure and formation energy", "method": {"name": "r²SCAN", "program": "dft", "known_error": "On alloys and other crystals with few anions or none in our tests, it missed measured formation enthalpies by 0.05 eV per atom and volumes by 1.5% on average. Its competing phases and elements may have used any of our builds. Put on one zero, their energies agreed within 0.13 meV per atom in nine of ten, but about one magnetic run in fifty ended in another state."}, "notes": ["A learned potential took the relaxation's first steps, and DFT finished it. No distortion of lower symmetry was looked for, except any that an order of spins or orbitals brings, so the crystal may be unstable against one.", "The values with spin–orbit coupling rest on a further run, with no atom moved and the spins started along c. All the others leave it out.", "The hull is built from a list of measured and predicted phases of these elements, in the same method. Most of those were relaxed by a learned potential and then loosely by DFT, which in a few left the potential's cell as it was.", "In our tests the cohesive energies of 22 transition metals missed by 0.4 eV per atom on average, and a compound carries its elements' errors in proportion.", "The states at the Fermi level are averaged over about 0.1 eV.", "The formation energy is relative to double hcp La, hcp Y (ferromagnetic in r²SCAN, unlike the real metal; the moments lower that metal by about 40 meV per Y atom) and fcc Pt.", "Our list of phases has no other structure of this formula, so none was compared."], "caution": "Some of these results are doubtful; see the notes after them.", "values": {"formation_energy_eV_per_atom": -0.691, "energy_above_hull_meV_per_atom": 35, "cohesive_energy_eV_per_atom": 5.11, "band_gap_eV": 0.0, "states_at_fermi_level_per_eV_per_atom": 1.08, "unenhanced_sommerfeld_coefficient_mJ_per_K2_per_mol_of_atoms": 2.55, "density_g_per_cm3": 7.43, "volume_Å3_per_atom": 31.4, "magnetic_order": "ferromagnetic", "kind_of_order_is_decided_in_this_method": false, "net_moment_μB_per_formula_unit": 0.4, "formation_energy_with_spin_orbit_eV_per_atom": -0.683, "band_gap_with_spin_orbit_eV": 0.0, "states_at_fermi_level_with_spin_orbit_per_eV_per_atom": 1.04, "dimensions_of_bonding": 3, "is_polar": false, "nearest_neighbours_Å": {"Y–Pt": 2.85, "La–Pt": 3.0}, "neighbours": {"La": "3 Pt (2 at 3.00 and 1 at 3.66 Å, the nearest two 96° apart), 6 La (1 at 3.74, 4 at 3.76 and 1 at 3.82 Å) and 5 Y at 3.80 to 4.06 Å", "Y": "2 Pt at 2.85 and 2.86 Å (144° apart), 10 La at 3.80 to 4.06 Å and 2 Y at 3.83 Å", "Pt": "2 Y at 2.85 and 2.86 Å and 6 La (4 at 3.00 and 2 at 3.66 Å)"}, "lowest_mixture_of_other_formulas": [{"formula": "La7Pt3", "space_group": "P6_3mc", "share_of_atoms": 0.417, "formation_energy_eV_per_atom": -0.844, "structure_is_from": "the Materials Project"}, {"formula": "Y2Pt", "space_group": "Pnma", "share_of_atoms": 0.375, "formation_energy_eV_per_atom": -0.998, "structure_is_from": "the Materials Project"}, {"formula": "La", "share_of_atoms": 0.208}], "energy_above_that_mixture_meV_per_atom": 35}, "structure": {"cell": {"a": 7.273, "b": 10.422, "c": 6.629}, "sites": [["La", "8d", 0.175, 0.0666, 0.1787], ["Y", "4c", 0.0386, 0.25, 0.66], ["Pt", "4c", 0.378, 0.25, 0.4462]], "relaxed_in": "r²SCAN", "before_relaxation": {"source": "a calculated one from the Alexandria database", "space_group": "Pnma", "cell": {"a": 7.268, "b": 10.319, "c": 6.594}, "sites": [["La", "8d", 0.1786, 0.0631, 0.175], ["Y", "4c", 0.0333, 0.25, 0.6547], ["Pt", "4c", 0.38, 0.25, 0.4417]]}}, "notes_on_the_results": {"notes": ["The magnetic order is undecided, since the lowest states are too close to rank with confidence. DFT often gives a metal weak moments that the real one lacks, so this one's may not be real."]}, "run_times": {"relaxation_and_ground_state": ["The learned potential PET-MAD, first guess at the structure, which DFT may not use (16 atoms): 12 s on 4 vCPUs (AMD EPYC).", "r²SCAN single point, 2 runs (16 atoms): 29 s (90 k-points, light settings) and 80 s (24 k-points, spin-polarised) on 4 vCPUs (AMD EPYC).", "r²SCAN single point, 11 runs (16 atoms): from 24 s to 1.9 min (both of those: 90 k-points, spin-polarised, light settings) on 16 vCPUs (AMD EPYC), summing to 10 min.", "r²SCAN relaxation, 2 runs (16 atoms, 90 k-points): 35 s (6 steps) and 2.2 min (spin-polarised, 7 steps) on 16 vCPUs (AMD EPYC).", "r²SCAN single point with band energies (16 atoms, 200 k-points, bands at 114 k-points, spin-polarised): 2.1 min on 16 vCPUs (AMD EPYC).", "r²SCAN single point with density of states (16 atoms, 54 k-points, 432-point k-mesh for the density of states, spin-polarised): 55 s on 16 vCPUs (AMD EPYC).", "r²SCAN+SOC single point with density of states (16 atoms, 54 k-points, 432-point k-mesh for the density of states): 4.0 min on 16 vCPUs (AMD EPYC).", "Together these used 5.5 vCPU-hours."]}}